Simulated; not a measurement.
{"formula": "Cs2KIrF6", "space_group": "Fm-3m", "property": "Mössbauer parameters", "of": {"nucleus": "193Ir"}, "method": {"name": "r²SCAN", "program": "dft", "known_error": "In our tests its isomer shifts missed 7 measured ones by 0.12 mm/s on average, of a range of 2.5, but none was in an alloy."}, "notes": ["The parameters are for atoms at rest. They are calculated with harder PAW data than usual. Velocities are for the γ ray of 73 keV.", "The isomer shift is against Ir metal, from the density at the nucleus by a straight line that is fitted to the measured shifts of 7 sites. So few sites make the known error itself unsure, and five of them are complex ions, which we calculated in salts of our own choice.", "The values leave out spin–orbit coupling.", "The remaining notes are on the crystal's structure and ground state.", "In our tests on compounds of Rh, Ir, Pd, Pt or Au with oxygen or a halogen, the gap in r²SCAN was typically 30 to 50% narrower than HSE06's, which may itself be too wide.", "With spin–orbit coupling a gap in r²SCAN is usually too narrow, so it needn't be nearer the real one than the gap without."], "values": {"sites": {"Ir": {"isomer_shift_mm_per_s": -3.06, "quadrupole_splitting_mm_per_s": 0}}}, "structure": {"cell": {"a": 9.1}, "sites": [["Cs", "8c", 0.25, 0.25, 0.25], ["K", "4a", 0, 0, 0], ["Ir", "4b", 0.5, 0.5, 0.5], ["F", "24e", 0.2782, 0, 0]], "relaxed_in": "r²SCAN", "starting_structure": "a calculated one from the Alexandria database"}, "ground_state": {"method": "r²SCAN", "program": "dft", "energy_above_hull_meV_per_atom": 0, "magnetic_order": "none"}, "notes_on_the_results": {"notes": ["By Löwdin's projections, Ir's d orbitals hold 7.16 electrons. These counts move charge from anions to cations, so they compare only between sites with like neighbours, and to about 0.03 electron."]}, "run_times": {"this_property": ["r²SCAN single point with electric field gradients (10 atoms, 6×6×6 k-mesh, 800 eV cutoff): 10 s on 4 vCPUs (AMD EPYC).", "r²SCAN single point (10 atoms, 6×6×6 k-mesh): 5 s on 4 vCPUs (AMD EPYC).", "Together these used 60 vCPU-seconds."]}}